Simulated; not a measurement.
{"formula": "KWO2F3", "space_group": "Imma", "property": "Bader charges", "method": {"name": "r²SCAN, with Bader's analysis of the density", "program": "our DFT code", "known_error": "In our tests on over 100 crystals, our DFT code's and VASP's mean charges of an element differed by 0.01 e in the median, and by about 0.3 e at most, in perchlorates, where our DFT code's match a calculation with all the electrons."}, "notes": ["Sites are numbered by element in the order of the structure's list, and are given only where an element's atoms differ by 0.05 e or more.", "A Bader charge is not an oxidation state: in a salt it's usually smaller, and in an alloy it also counts how the atoms share the space.", "Our own script averages the atoms' charges, and gives any maximum of the density on a bond between two like atoms of a non-metal or metalloid to those atoms.", "The values leave out spin–orbit coupling.", "The remaining notes are on the crystal's structure and ground state.", "In a wide-gap oxide of Ti, V, Nb, Ta, Mo or W, the gap in r²SCAN is typically 0 to 15% below the measured edge of absorption, by our tests.", "With spin–orbit coupling a gap in r²SCAN is usually too narrow, so it needn't be nearer the real one than the gap without."], "values": {"mean_charges_e": {"K": 0.93, "W": 3.15, "O": -0.95, "F": -0.72}, "charges_of_unlike_sites_e": {"F1": -0.78, "F2": -0.7}, "mean_basin_volumes_Å3": {"K": 22.2, "W": 9.2, "O": 18.2, "F": 15.2}}, "structure": {"cell": {"a": 5.522, "b": 6.3, "c": 13.047}, "sites": [["K", "4e", 0, 0.25, 0.6316], ["W", "4e", 0, 0.25, 0.1244], ["O", "8i", 0.2412, 0.25, 0.0416], ["F", "4c", 0.25, 0.25, 0.25], ["F", "8h", 0, 0.0426, 0.838]], "relaxed_in": "r²SCAN", "starting_structure": "a calculated one, made by putting other elements into a structure from the Materials Project or the Crystallography Open Database and relaxing it with the learned potential PET-OMat"}, "ground_state": {"method": "r²SCAN", "program": "our DFT code", "energy_above_hull_meV_per_atom": 18, "magnetic_order": "none"}, "run_times": {"this_property": ["Our DFT code, r²SCAN single point with Bader charges (14 atoms, 160 k-points): 28 s on 4 vCPUs (Intel Xeon)."]}}